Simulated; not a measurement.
{"subject": "Segregation of Mo to the coincidence interface of Ru(0001) with N-terminated wurtzite AlN(000-1)", "series": ["Guests at the coincidence interface of Ru(0001) with N-terminated wurtzite AlN(000-1), in which the guest changes", "Mo at the interfaces of Ru (hcp), in which the other material or the faces that meet changes"], "method": "Plane-wave PAW r²SCAN, at a cutoff of 510 eV, with no spin–orbit coupling, zero-point energy or entropy. The periodic cell has 156 sites and one guest for every 0.76 nm² of the interface, 9.4 Å from its images. Its size is fixed, and its second interface, whose atoms are held, is 15.0 Å away across the Ru. The learned potential PET-MAD proposed forms at the interface from 19 starts. r²SCAN relaxed 4 of those forms, mostly the likeliest to be lowest. The perfect crystal, in a cell of 96 sites, was searched likewise. The starts had the guest both on sites and in holes, and an atom that it replaces goes to the perfect crystal. A guest beside a vacancy wasn't tried, and a large one may lie lower there. Nor was it tried on the sites of the AlN or inside that, where it may lie lower. Relaxations ran to 0.015 eV/Å, looser than the program's default, on 6 k-points with a Gaussian smearing of 0.25 eV. Each energy is a single point on 31 k-points, at a smearing of 0.15 eV, with a search for lower electronic states, extrapolated to no smearing. In those the program solves a few k-points and interpolates to the rest, which isn't its default, and the search's trials take a coarser mesh. The other cells' meshes are about as dense. The other methods are such single points on r²SCAN's lowest structures, scaled to their own volume of Ru: PBEsol (480 eV, lengths × 0.9954) and RPBE (480 eV, lengths × 1.0116). Neighbours are an element's atoms up to 1.25 times as far as its nearest. A segregation energy is a form's energy less that of the guest's lowest form in the perfect crystal, so a negative one means that the interface binds it. Whether the guest would dissolve or precipitate isn't tested.", "known_errors": "In our tests on 6 cases at interfaces, twice the area moved the lowest segregation energy by 0.04 eV on average (8% of the mean size, and at most 0.11 eV), and the change in the work of separation by 0.07 eV on average (8% of the mean size, and at most 0.18 eV). Harder searches on other potentials found a form over 0.05 eV lower, in the bulk or at the interface, in none of 20 random cases, and on the faces in 4 of 20. None of those tests had a compound wire or SiO2. ", "lab_check": "Too few measurements could be compared to pass or fail our segregation energies at interfaces. Against the only one, a loosely measured enthalpy at Al's interface with Al₂O₃, r²SCAN bound the guest too weakly, by 57% of the measured size.", "clean_interface": {"method": "r²SCAN", "surface_cells_of_wire_and_partner": [4, 3], "angle_between_their_shortest_lattice_vectors_deg": 30.0, "wire_strain_percent": 0, "partner_principal_strains_percent": [0.5, 0.5], "wire_thickness_A": 15.0, "partner_thickness_A": 10.3, "wire_atoms_in_a_full_layer": 12, "wire_atoms_added_at_the_interface": 0, "wires_outer_layers": [{"atoms": 12, "spacing_from_the_partners_first_layer_A": 2.09}], "pairs_across_the_interface": {"Ru-Al": {"shortest_A": 2.83, "within_3.2_A": {"pairs_per_nm2": 11.8, "mean_A": 2.83}}, "Ru-N": {"shortest_A": 2.2, "within_2.6_A": {"pairs_per_nm2": 11.8, "mean_A": 2.2}}}, "work_of_separation_J_m2": 3.52, "work_of_parting_one_layer_within_the_wire_J_m2": 5.36, "found_by": "learned potentials' searches over translations and the number of the wire's atoms, with the lowest forms relaxed in r²SCAN. The orientation and termination were chosen, and the interface was kept sharp."}, "in_the_perfect_crystal": [{"form": "in place of Ru", "r²SCAN": {"site_without_the_guest": {"neighbours": "12 Ru at a mean 2.67 Å", "Voronoi_volume_A3": 13.5}, "guest_to_neighbours_A": {"Ru": [2.65, 2.65, 2.65, 2.65, 2.65, 2.65, 2.72, 2.72, 2.72, 2.72, 2.72, 2.72]}, "guest_Voronoi_volume_A3": 13.7, "largest_move_of_the_host_A": 0.02, "guest_Bader_charge_e": 0.85, "guest_Hirshfeld_moment_muB": 0.0}, "PBEsol": {"guest_Hirshfeld_moment_muB": 0.0}, "RPBE": {"guest_Hirshfeld_moment_muB": 0.0}}], "at_the_interface": [{"form": "in place of Ru, 1.1 Å from the plane (the roomiest site)", "such_places_per_nm2": 3.95, "r²SCAN": {"site_without_the_guest": {"neighbours": "9 Ru at a mean 2.65 Å, 3 N at a mean 2.80 Å and 3 Al at a mean 3.23 Å", "Voronoi_volume_A3": 13.7}, "guest_off_that_site_A": 0.52, "guest_to_neighbours_A": {"N": [2.34, 2.34, 2.34], "Ru": [2.59, 2.59, 2.59, 2.89, 2.9, 2.9, 2.97, 2.98, 2.98], "Al": [2.88, 2.88, 2.88]}, "guest_Voronoi_volume_A3": 13.2, "largest_move_of_the_host_A": 0.09, "guest_Bader_charge_e": 1.09, "guest_Hirshfeld_moment_muB": 0.0, "segregation_energy_eV": -0.68}, "PBEsol": {"guest_Hirshfeld_moment_muB": 0.0}, "RPBE": {"guest_Hirshfeld_moment_muB": 0.0}}, {"form": "in place of Ru, 3.1 Å from the plane (the tightest site)", "such_places_per_nm2": 11.84, "r²SCAN": {"site_without_the_guest": {"neighbours": "12 Ru at a mean 2.65 Å", "Voronoi_volume_A3": 13.2}, "guest_to_neighbours_A": {"Ru": [2.53, 2.54, 2.65, 2.67, 2.67, 2.67, 2.69, 2.7, 2.7, 2.73, 2.73, 2.74]}, "guest_Voronoi_volume_A3": 13.4, "largest_move_of_the_host_A": 0.05, "guest_Bader_charge_e": 0.9, "guest_Hirshfeld_moment_muB": 0.0, "segregation_energy_eV": -0.21}}, {"form": "in place of Ru, 3.1 Å from the plane", "such_places_per_nm2": 3.95, "r²SCAN": {"site_without_the_guest": {"neighbours": "12 Ru at a mean 2.66 Å", "Voronoi_volume_A3": 13.3}, "guest_to_neighbours_A": {"Ru": [2.57, 2.57, 2.57, 2.69, 2.69, 2.69, 2.69, 2.69, 2.69, 2.74, 2.74, 2.74]}, "guest_Voronoi_volume_A3": 13.5, "largest_move_of_the_host_A": 0.04, "guest_Bader_charge_e": 0.89, "guest_Hirshfeld_moment_muB": 0.0, "segregation_energy_eV": -0.16}}, {"form": "in place of Ru, 1.0 Å from the plane", "such_places_per_nm2": 11.84, "r²SCAN": {"site_without_the_guest": {"neighbours": "1 N at a mean 2.20 Å, 9 Ru at a mean 2.67 Å and 3 Al at a mean 3.26 Å", "Voronoi_volume_A3": 13.3}, "guest_to_neighbours_A": {"N": [2.15], "Ru": [2.54, 2.54, 2.63, 2.71, 2.71, 2.73, 2.73, 2.74, 2.89], "Al": [2.88, 3.4, 3.43]}, "guest_Voronoi_volume_A3": 13.5, "largest_move_of_the_host_A": 0.07, "guest_Bader_charge_e": 0.98, "guest_Hirshfeld_moment_muB": 0.0, "segregation_energy_eV": -0.16}}], "lowest_form": {"segregation_energy_eV": {"r²SCAN": -0.68, "PBEsol": -0.75, "RPBE": -0.54}, "agreement": "The methods agree on the sign. In r²SCAN, PBEsol and RPBE the interface binds the guest. They span 0.21 eV, or 28% of the largest."}, "cohesion": {"method": "The cell is parted between its two materials by 13 Å of vacuum, with a dipole correction, and relaxed. The change in the work of separation is the guest's energy on the faces less that in its lowest form at the interface (Rice and Wang's measure), so a positive one strengthens it and a negative one embrittles it. This is ideal brittle parting, with no plasticity, and it matters only as far as the guest gathers there. r²SCAN relaxed 4 of the potential's forms on the faces. The two materials stay joined at the cell's second interface.", "lab_check": "This sort missed its lab check, of the sign of a guest's effect on adhesion. With the guest in the lowest form that counted on either face, r²SCAN (in some cases r²SCAN+rVV10) had the right sign in 12 of 13 cases where it lowers a measured adhesion, and in 6 of 11 where it raises one (3 of 11 before we found values on oxides' faces unsound, and stopped counting them). With the guest kept on the wire's face those were 9 of 13 and 9 of 11. Most of the measurements are loose, and a bare face can be far more reactive than a real one.", "doubts": ["Some of these results are doubtful; see the notes after them."], "with_the_guest_on_the_face_of_the_wire": {"form": "in place of Ru, 2.0 Å beneath the outermost plane of the face of Ru", "r²SCAN": {"site_without_the_guest": {"neighbours": "12 Ru at a mean 2.65 Å", "Voronoi_volume_A3": 13.2}, "guest_to_neighbours_A": {"Ru": [2.56, 2.56, 2.56, 2.68, 2.68, 2.69, 2.71, 2.71, 2.71, 2.71, 2.71, 2.71]}, "guest_Voronoi_volume_A3": 13.4, "largest_move_of_the_host_A": 0.01, "guest_Bader_charge_e": 0.92, "guest_Hirshfeld_moment_muB": 0.0, "change_in_work_function_eV": -0.05, "segregation_energy_eV": -0.33}, "PBEsol": {"guest_Hirshfeld_moment_muB": 0.0}, "RPBE": {"guest_Hirshfeld_moment_muB": 0.0}, "change_in_work_of_separation_eV_per_guest": {"r²SCAN": 0.35, "PBEsol": 0.44, "RPBE": 0.24}, "at_this_coverage": {"r²SCAN": {"J_m2": 0.07, "percent_of_the_clean_work": 2.1}}, "agreement": "The methods agree on the sign. In r²SCAN, PBEsol and RPBE it raises the work of this parting, which isn't the easiest. They span 0.20 eV, or 45% of the largest."}, "with_the_guest_on_the_face_of_the_other_material": {"form": "added, 1.0 Å beyond the outermost plane of the face of AlN", "r²SCAN": {"guest_to_neighbours_A": {"N": [1.85, 1.85, 1.85]}, "largest_move_of_the_host_A": 0.38, "guest_Bader_charge_e": 1.76, "guest_Hirshfeld_moment_muB": 0.85, "change_in_work_function_eV": -0.15, "segregation_energy_eV": -1.39}, "PBEsol": {"guest_Hirshfeld_moment_muB": 0.79}, "RPBE": {"guest_Hirshfeld_moment_muB": 0.83}, "change_in_work_of_separation_eV_per_guest": {"r²SCAN": -0.7, "PBEsol": -1.62, "RPBE": -1.36}, "at_this_coverage": {"r²SCAN": {"J_m2": -0.15, "percent_of_the_clean_work": -4.2}}, "agreement": "The methods agree on the sign. In r²SCAN, PBEsol and RPBE it lowers the work of separation of the interface. They span 0.92 eV, or 57% of the largest."}, "notes_on_the_results": {"doubts": ["In r²SCAN, PBEsol and RPBE, on the faces, the cell without the guest is magnetic, and the guest can change its moments."]}}, "structure": {"about": "The lowest form at the interface, relaxed in r²SCAN, in Å, from the guest outwards. The interface is normal to z.", "cell": [[8.113, 4.684, 0.0], [-8.113, 4.684, 0.0], [0.0, 0.0, 25.293]], "atoms": "Mo 0.00 0.00 0.00; N 0.86 1.50 1.57; N -1.73 -0.01 1.57; N 0.87 -1.50 1.57; Ru -2.54 -0.02 -0.50; Ru 1.26 2.21 -0.50; Ru 1.28 -2.20 -0.50; Al -0.92 1.59 2.21; Al 1.85 0.00 2.21; Al -0.92 -1.60 2.21; Ru -1.42 2.48 -0.47; Ru -1.43 -2.47 -0.47; Ru 2.86 -0.02 -0.47; Ru -1.31 0.80 -2.55; Ru 1.36 0.73 -2.55; Ru -0.04 -1.55 -2.55; N -1.79 3.11 1.62; N 3.59 -0.01 1.62; N -1.80 -3.12 1.62; Ru 0.00 3.11 -2.53; Ru -2.69 -1.56 -2.53; Ru 2.70 -1.56 -2.53; Al 1.80 3.11 2.11; Al -3.60 0.00 2.11; Al 1.80 -3.12 2.11; N -0.90 1.55 4.09; N 1.80 0.00 4.09; N -0.90 -1.56 4.09; Ru 0.00 0.00 -4.64; Ru -4.13 -2.21 -0.48; Ru -4.13 2.21 -0.48; Ru -4.03 0.75 -2.54; Ru 2.67 3.11 -2.54; Ru 1.36 -3.87 -2.54; Ru 4.06 0.81 -2.54; Al 0.91 1.56 4.66; Al -1.81 -0.01 4.66; Al 0.91 -1.57 4.66; N -4.49 -1.59 1.60; N -4.50 1.58 1.60; Al 4.51 1.55 2.16; Al 4.51 -1.56 2.16; Ru 1.35 2.33 -4.67; Ru -2.69 -0.01 -4.67; Ru 1.35 -2.33 -4.67; N 1.80 3.11 4.03; Ru -1.35 2.35 -4.67; N -3.60 0.00 4.03; Ru -1.36 -2.35 -4.67; Ru 2.72 -0.01 -4.67; N 1.80 -3.12 4.03; Ru -5.41 0.00 -0.54; Ru 5.41 0.00 -0.53; Al -1.81 3.12 4.66; Al 3.61 -0.01 4.66; Al -1.81 -3.13 4.66; Ru 5.38 -1.58 -2.54; N 4.51 1.55 4.06; N 4.51 -1.56 4.06; Ru 0.01 4.68 -4.66; Ru -4.06 2.33 -4.66; Ru -4.06 -2.34 -4.66; Al -4.51 1.56 4.62; Al -4.51 -1.57 4.62; N 0.90 1.56 6.55; N -1.80 -0.01 6.55; N 0.90 -1.57 6.55; Ru 1.35 0.78 -6.81; Ru -1.35 0.78 -6.81; Ru 0.00 -1.56 -6.81; Ru 5.41 0.00 -4.65; Ru -5.41 0.00 -4.66; Ru 6.79 0.76 -2.54; Al -0.90 1.56 7.13; Al 1.81 0.00 7.13; Al -0.90 -1.57 7.13; N -7.24 -0.01 1.60; N -1.80 3.12 6.55; Ru 0.00 3.12 -6.80; N 3.61 0.00 6.55; N -1.80 -3.13 6.55; Ru -2.70 -1.57 -6.80; Ru 2.71 -1.57 -6.80; Al 7.20 0.00 2.15; Ru 2.71 3.12 -6.80; Ru -2.70 3.12 -6.81; Ru -4.06 0.78 -6.81; Ru 4.06 0.78 -6.81; Ru -7.96 -0.01 -0.48; Al 1.81 3.12 7.13; Al -3.61 0.00 7.13; Al 1.80 -3.13 7.13; N -4.51 1.55 6.53; N -4.51 -1.56 6.53; N 7.20 0.00 4.06; Al -7.21 -0.01 4.62; Al 4.51 1.56 7.13; Al 4.51 -1.57 7.13; Ru 0.00 0.00 -8.93; N -0.90 1.56 9.03; N 1.81 0.00 9.03; N -0.90 -1.57 9.03; Ru -1.35 2.33 -8.95; Ru -1.34 -2.34 -8.95; Ru 2.70 0.00 -8.95; Ru 1.36 2.34 -8.95; Ru -2.71 0.00 -8.95; Ru 1.36 -2.35 -8.95; Ru -6.76 0.77 -6.81; Ru 6.76 0.78 -6.81; N 1.80 3.11 9.03; N -3.60 0.00 9.03; N -7.21 -0.01 6.53; N 1.80 -3.12 9.03; Al 0.89 1.54 9.65; Al -1.78 -0.01 9.65; Al 0.89 -1.55 9.65; Ru -4.05 2.35 -8.95; Ru -0.01 4.68 -8.95; Ru 4.06 2.33 -8.95; Al 7.22 0.00 7.13; N 4.50 1.56 9.03; N 4.50 -1.57 9.03; Al -1.81 3.14 9.65; Al 3.63 -0.01 9.65; Al -1.81 -3.14 9.65; Ru -5.41 0.00 -8.95; Ru 5.41 0.00 -8.95; Al -4.52 1.54 9.65; Al -4.52 -1.55 9.65; Ru -1.36 0.75 -11.07; Ru 1.34 0.79 -11.07; Ru 0.02 -1.56 -11.07; Ru 0.00 3.12 -11.06; Ru -2.70 -1.57 -11.06; Ru 2.71 -1.57 -11.06; N 7.22 0.00 9.03; Ru -2.68 3.12 -11.07; Ru 4.05 0.75 -11.06; Ru -1.37 -3.89 -11.06; Ru -4.07 0.79 -11.06; Al -7.19 -0.01 9.65; Ru 0.00 0.00 12.12; Ru -5.38 -1.56 -11.07; Ru -1.34 2.34 12.15; Ru 2.70 -0.01 12.15; Ru -1.36 -2.34 12.15; Ru 1.35 2.35 12.15; Ru -2.71 -0.01 12.15; Ru 1.36 -2.35 12.15; Ru -6.77 0.75 -11.06; Ru -0.01 4.67 12.15; Ru -4.04 -2.35 12.15; Ru 4.05 -2.34 12.15; Ru -5.41 0.00 12.12; Ru 5.41 0.00 12.12"}, "run_times": ["relaxations with the learned potential PET-MAD, which propose the guest's sites, 3 runs (96 to 156 atoms): 136 to 332 s each on 16 vCPUs (AMD EPYC).", "r²SCAN relaxation, 10 runs (96 to 156 atoms): 80 to 1,303 s each on 8 vCPUs (AMD EPYC, Intel Xeon).", "r²SCAN single point, with a search for lower electronic states, in the DFT code, 2 runs (96 atoms): 664 to 874 s each on 8 vCPUs (AMD EPYC).", "PBEsol stresses of the perfect crystal, for its lattice, in the DFT code (2 atoms): 13 s on 16 vCPUs (AMD EPYC).", "PBEsol single point, with a search for lower electronic states, in the DFT code, 2 runs (96 atoms): 578 to 681 s each on 8 vCPUs (AMD EPYC).", "RPBE stresses of the perfect crystal, for its lattice, in the DFT code (2 atoms): 13 s on 16 vCPUs (AMD EPYC).", "RPBE single point, with a search for lower electronic states, in the DFT code, 2 runs (96 atoms): 578 to 588 s each on 8 vCPUs (AMD EPYC).", "r²SCAN single point, with a search for lower electronic states, in the DFT code, 5 runs (156 atoms): 894 to 1,397 s each on 16 vCPUs (AMD EPYC 9755, Intel Xeon).", "PBEsol single point, with a search for lower electronic states, in the DFT code, 2 runs (156 atoms): 372 to 506 s each on 16 vCPUs (AMD EPYC).", "RPBE single point, with a search for lower electronic states, in the DFT code, 2 runs (156 atoms): 441 to 462 s each on 16 vCPUs (AMD EPYC).", "r²SCAN relaxation, 3 runs (156 atoms): 1,212 to 1,552 s each on 16 vCPUs (AMD EPYC, Intel Xeon).", "r²SCAN relaxation, 3 runs (156 to 157 atoms): 33 to 70 s each on one H100.", "r²SCAN single point, with a search for lower electronic states, in the DFT code (156 atoms): 125 s on one H200.", "r²SCAN single point, with a search for lower electronic states, in the DFT code, 3 runs (156 to 157 atoms): 83 to 138 s each on one H100.", "PBEsol single point, with a search for lower electronic states, in the DFT code, 3 runs (156 to 157 atoms): 50 to 103 s each on one H100.", "PBEsol single point, with a search for lower electronic states, in the DFT code (156 atoms): 87 s on one H200.", "RPBE single point, with a search for lower electronic states, in the DFT code, 3 runs (156 to 157 atoms): 75 to 126 s each on one H100.", "RPBE single point, with a search for lower electronic states, in the DFT code (156 atoms): 95 s on one H200."]}